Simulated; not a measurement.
{"series": "On MgCl₂(10-14), one Mg atom takes 1 of an anionic ligand in exchange for the surface's halide", "what_changes": "the ligand", "about": "These values are gathered from the members' own records, and the series may have further members that aren't given here. A pair of members is compared in the methods that have both. The methods disagree on it if two put it in opposite orders, each by more than any stated margin, and it's otherwise too close to tell if one is within that margin. Signs are counted likewise. A percentage is null where the mean size is within the margin. Agreement between methods doesn't show that they're right.", "quantities": [{"quantity": "the energy to take up the last ligand from its acid, in eV", "methods_and_checks": ["A model of a step in thermal atomic layer etching. Materials and reagents are varied systematically, so this pair needn't be a known or workable etch. Each value is the energy of its equation's right side less the left, so a large positive one is a very unfavourable step. What isn't in square brackets is a gas. Each gas is the one written molecule, though some would condense or form dimers, as those of Al and Ga do strongly. Plane-wave PAW DFT, with no zero-point terms. Learned potentials proposed the structures, r²SCAN+rVV10 converged them, and any other method is a single point on those. RPBE has no dispersion term, so can put a state that dispersion binds, as it does a large adsorbed molecule, far too high. This sort missed our check against the temperatures at which chlorosilanes and TiCl₄ begin to etch fluoride powders, which tests only an order. Over 17 cases, the energy of an atom's whole removal from one flat face in r²SCAN+rVV10 put 28 of 38 like pairs (74%) in the measured order, where the mark was 75% and chance gives 50%. Those cases rest on seven slabs, and no other ligand or sort of surface was tested. With two or more ligands on the atom, one search alone can miss a far lower form. "], "members": [{"member": "Br", "note": "[surface] + HBr → [Mg with 1 Br] + HCl.", "r²SCAN+rVV10": -0.02, "HSE06-D3(BJ)": -0.08, "rev-vdW-DF2": 0.01, "RPBE": 0.05, "ωB97M-V": -0.03}, {"member": "CF₃COO", "note": "[surface] + CF₃COOH → [Mg with 1 CF₃COO] + HCl.", "r²SCAN+rVV10": -0.23, "HSE06-D3(BJ)": -0.01, "rev-vdW-DF2": -0.11, "ωB97M-V": -0.2}, {"member": "CH₃", "note": "[surface] + CH₄ → [Mg with 1 CH₃] + HCl.", "r²SCAN+rVV10": 2.84, "HSE06-D3(BJ)": 2.81, "rev-vdW-DF2": 2.71, "RPBE": 2.7, "ωB97M-V": 2.79}, {"member": "CH₃COO", "note": "[surface] + CH₃COOH → [Mg with 1 CH₃COO] + HCl.", "r²SCAN+rVV10": -0.26, "HSE06-D3(BJ)": -0.16, "rev-vdW-DF2": -0.19, "ωB97M-V": -0.27}, {"member": "C₂H₅", "note": "[surface] + C₂H₆ → [Mg with 1 C₂H₅] + HCl.", "r²SCAN+rVV10": 2.93, "HSE06-D3(BJ)": 2.87, "rev-vdW-DF2": 2.78, "RPBE": 2.91, "ωB97M-V": 2.86}, {"member": "H", "note": "[surface] + H₂ → [Mg with 1 H] + HCl.", "r²SCAN+rVV10": 2.29, "HSE06-D3(BJ)": 2.22, "rev-vdW-DF2": 2.12, "RPBE": 1.82, "ωB97M-V": 2.21}, {"member": "HCOO", "note": "[surface] + HCOOH → [Mg with 1 HCOO] + HCl.", "r²SCAN+rVV10": -0.17, "HSE06-D3(BJ)": -0.07, "rev-vdW-DF2": -0.13, "RPBE": 0.14, "ωB97M-V": -0.17}, {"member": "I", "note": "[surface] + HI → [Mg with 1 I] + HCl.", "r²SCAN+rVV10": 0.13, "HSE06-D3(BJ)": -0.03, "rev-vdW-DF2": 0.16, "RPBE": 0.24, "ωB97M-V": 0.09}, {"member": "Me₂amd", "note": "[surface] + H(Me₂amd) → [Mg with 1 Me₂amd] + HCl. Me₂amd is N,N'-dimethylacetamidinate.", "r²SCAN+rVV10": 0.41, "HSE06-D3(BJ)": 0.41, "rev-vdW-DF2": 0.37, "RPBE": 0.89, "ωB97M-V": 0.33}, {"member": "NH₂", "note": "[surface] + NH₃ → [Mg with 1 NH₂] + HCl.", "r²SCAN+rVV10": 1.0, "HSE06-D3(BJ)": 1.01, "rev-vdW-DF2": 0.91, "RPBE": 0.91, "ωB97M-V": 0.97}, {"member": "NMe₂", "note": "[surface] + HNMe₂ → [Mg with 1 NMe₂] + HCl. NMe₂ is dimethylamide.", "r²SCAN+rVV10": 1.15, "HSE06-D3(BJ)": 1.14, "rev-vdW-DF2": 1.04, "RPBE": 1.37, "ωB97M-V": 1.09}, {"member": "OCH₃", "note": "[surface] + CH₃OH → [Mg with 1 OCH₃] + HCl.", "r²SCAN+rVV10": 0.22, "HSE06-D3(BJ)": 0.32, "rev-vdW-DF2": 0.17, "RPBE": 0.36, "ωB97M-V": 0.22}, {"member": "OH", "note": "[surface] + H₂O → [Mg with 1 OH] + HCl. With 1 OH, 1 OH lies under the surface, and no way there was calculated. So that state's energy isn't that of binding on top.", "r²SCAN+rVV10": 0.0, "HSE06-D3(BJ)": 0.13, "rev-vdW-DF2": -0.01, "RPBE": -0.01, "ωB97M-V": 0.03}, {"member": "OiPr", "note": "[surface] + iPrOH → [Mg with 1 OiPr] + HCl. OiPr is isopropoxide.", "r²SCAN+rVV10": 0.34, "HSE06-D3(BJ)": 0.39, "rev-vdW-DF2": 0.32, "RPBE": 0.97}, {"member": "SCH₃", "note": "[surface] + CH₃SH → [Mg with 1 SCH₃] + HCl.", "r²SCAN+rVV10": 0.63, "HSE06-D3(BJ)": 0.52, "rev-vdW-DF2": 0.6, "RPBE": 0.81, "ωB97M-V": 0.65}, {"member": "acac", "note": "[surface] + Hacac → [Mg with 1 acac] + HCl. acac is acetylacetonate.", "r²SCAN+rVV10": -0.13, "HSE06-D3(BJ)": -0.08, "rev-vdW-DF2": -0.09, "RPBE": 0.37, "ωB97M-V": -0.23}, {"member": "acnac", "note": "[surface] + Hacnac → [Mg with 1 acnac] + HCl. acnac is 4-iminopent-2-en-2-olate.", "r²SCAN+rVV10": 0.09, "HSE06-D3(BJ)": 0.11, "rev-vdW-DF2": 0.1, "RPBE": 0.56, "ωB97M-V": -0.02}, {"member": "dmae", "note": "[surface] + Hdmae → [Mg with 1 dmae] + HCl. dmae is 2-dimethylaminoethoxide.", "r²SCAN+rVV10": -0.7, "HSE06-D3(BJ)": -0.61, "rev-vdW-DF2": -0.67, "RPBE": 0.0, "ωB97M-V": -0.78}, {"member": "hfac", "note": "[surface] + Hhfac → [Mg with 1 hfac] + HCl. hfac is hexafluoroacetylacetonate.", "r²SCAN+rVV10": 0.01, "HSE06-D3(BJ)": 0.16, "rev-vdW-DF2": 0.08, "RPBE": 0.55, "ωB97M-V": -0.02}, {"member": "tfac", "note": "[surface] + Htfac → [Mg with 1 tfac] + HCl. tfac is trifluoroacetylacetonate.", "r²SCAN+rVV10": -0.11, "HSE06-D3(BJ)": -0.05, "rev-vdW-DF2": -0.06, "RPBE": 0.42, "ωB97M-V": -0.2}]}, {"quantity": "the energy for the atom to leave with its ligands, in eV", "methods_and_checks": ["A model of a step in thermal atomic layer etching. Materials and reagents are varied systematically, so this pair needn't be a known or workable etch. Each value is the energy of its equation's right side less the left, so a large positive one is a very unfavourable step. What isn't in square brackets is a gas. Each gas is the one written molecule, though some would condense or form dimers, as those of Al and Ga do strongly. Plane-wave PAW DFT, with no zero-point terms. Learned potentials proposed the structures, r²SCAN+rVV10 converged them, and any other method is a single point on those. RPBE has no dispersion term, so can put a state that dispersion binds, as it does a large adsorbed molecule, far too high. This sort missed our check against the temperatures at which chlorosilanes and TiCl₄ begin to etch fluoride powders, which tests only an order. Over 17 cases, the energy of an atom's whole removal from one flat face in r²SCAN+rVV10 put 28 of 38 like pairs (74%) in the measured order, where the mark was 75% and chance gives 50%. Those cases rest on seven slabs, and no other ligand or sort of surface was tested. With two or more ligands on the atom, one search alone can miss a far lower form. "], "members": [{"member": "Br", "note": "[Mg with 1 Br] → [vacancy] + MgClBr.", "r²SCAN+rVV10": 3.31, "HSE06-D3(BJ)": 3.45, "rev-vdW-DF2": 2.98, "RPBE": 1.84, "ωB97M-V": 3.33}, {"member": "CF₃COO", "note": "[Mg with 1 CF₃COO] → [vacancy] + MgCl(CF₃COO).", "r²SCAN+rVV10": 3.38, "HSE06-D3(BJ)": 3.31, "rev-vdW-DF2": 2.95, "RPBE": 1.39, "ωB97M-V": 3.38}, {"member": "CH₃", "note": "[Mg with 1 CH₃] → [vacancy] + MgCl(CH₃).", "r²SCAN+rVV10": 2.8, "HSE06-D3(BJ)": 2.84, "rev-vdW-DF2": 2.45, "RPBE": 1.38, "ωB97M-V": 2.77}, {"member": "CH₃COO", "note": "[Mg with 1 CH₃COO] → [vacancy] + MgCl(CH₃COO).", "r²SCAN+rVV10": 3.36, "HSE06-D3(BJ)": 3.41, "rev-vdW-DF2": 3.0, "RPBE": 1.53, "ωB97M-V": 3.41}, {"member": "C₂H₅", "note": "[Mg with 1 C₂H₅] → [vacancy] + MgCl(C₂H₅).", "r²SCAN+rVV10": 2.88, "HSE06-D3(BJ)": 2.93, "rev-vdW-DF2": 2.52, "RPBE": 1.33, "ωB97M-V": 2.86}, {"member": "H", "note": "[Mg with 1 H] → [vacancy] + MgHCl.", "r²SCAN+rVV10": 2.98, "HSE06-D3(BJ)": 3.04, "rev-vdW-DF2": 2.69, "RPBE": 1.88, "ωB97M-V": 2.95}, {"member": "HCOO", "note": "[Mg with 1 HCOO] → [vacancy] + MgCl(HCOO).", "r²SCAN+rVV10": 3.32, "HSE06-D3(BJ)": 3.36, "rev-vdW-DF2": 2.97, "RPBE": 1.71, "ωB97M-V": 3.35}, {"member": "I", "note": "[Mg with 1 I] → [vacancy] + MgClI.", "r²SCAN+rVV10": 3.19, "HSE06-D3(BJ)": 3.4, "rev-vdW-DF2": 2.87, "RPBE": 1.67, "ωB97M-V": 3.24}, {"member": "Me₂amd", "note": "[Mg with 1 Me₂amd] → [vacancy] + MgCl(Me₂amd).", "r²SCAN+rVV10": 3.08, "HSE06-D3(BJ)": 3.17, "rev-vdW-DF2": 2.79, "RPBE": 1.3, "ωB97M-V": 3.19}, {"member": "NH₂", "note": "[Mg with 1 NH₂] → [vacancy] + MgCl(NH₂).", "r²SCAN+rVV10": 3.89, "HSE06-D3(BJ)": 3.97, "rev-vdW-DF2": 3.57, "RPBE": 2.52, "ωB97M-V": 3.89}, {"member": "NMe₂", "note": "[Mg with 1 NMe₂] → [vacancy] + MgCl(NMe₂).", "r²SCAN+rVV10": 3.88, "HSE06-D3(BJ)": 3.96, "rev-vdW-DF2": 3.55, "RPBE": 2.2, "ωB97M-V": 3.92}, {"member": "OCH₃", "note": "[Mg with 1 OCH₃] → [vacancy] + MgCl(OCH₃).", "r²SCAN+rVV10": 4.02, "HSE06-D3(BJ)": 4.05, "rev-vdW-DF2": 3.69, "RPBE": 2.49, "ωB97M-V": 4.02}, {"member": "OH", "note": "[Mg with 1 OH] → [vacancy] + MgCl(OH). With 1 OH, 1 OH lies under the surface, and no way there was calculated. So that state's energy isn't that of binding on top.", "r²SCAN+rVV10": 4.24, "HSE06-D3(BJ)": 4.26, "rev-vdW-DF2": 3.87, "RPBE": 2.85, "ωB97M-V": 4.2}, {"member": "OiPr", "note": "[Mg with 1 OiPr] → [vacancy] + MgCl(OiPr).", "r²SCAN+rVV10": 3.89, "HSE06-D3(BJ)": 3.96, "rev-vdW-DF2": 3.52, "RPBE": 1.88, "ωB97M-V": 3.95}, {"member": "SCH₃", "note": "[Mg with 1 SCH₃] → [vacancy] + MgCl(SCH₃).", "r²SCAN+rVV10": 3.67, "HSE06-D3(BJ)": 3.82, "rev-vdW-DF2": 3.31, "RPBE": 2.01, "ωB97M-V": 3.65}, {"member": "acac", "note": "[Mg with 1 acac] → [vacancy] + MgCl(acac).", "r²SCAN+rVV10": 2.83, "HSE06-D3(BJ)": 2.9, "rev-vdW-DF2": 2.53, "RPBE": 1.09, "ωB97M-V": 2.91}, {"member": "acnac", "note": "[Mg with 1 acnac] → [vacancy] + MgCl(acnac).", "r²SCAN+rVV10": 2.83, "HSE06-D3(BJ)": 2.93, "rev-vdW-DF2": 2.55, "RPBE": 1.12, "ωB97M-V": 2.95}, {"member": "dmae", "note": "[Mg with 1 dmae] → [vacancy] + MgCl(dmae).", "r²SCAN+rVV10": 4.05, "HSE06-D3(BJ)": 4.1, "rev-vdW-DF2": 3.72, "RPBE": 2.15, "ωB97M-V": 4.16}, {"member": "hfac", "note": "[Mg with 1 hfac] → [vacancy] + MgCl(hfac).", "r²SCAN+rVV10": 2.67, "HSE06-D3(BJ)": 2.66, "rev-vdW-DF2": 2.34, "RPBE": 0.89, "ωB97M-V": 2.72}, {"member": "tfac", "note": "[Mg with 1 tfac] → [vacancy] + MgCl(tfac).", "r²SCAN+rVV10": 2.83, "HSE06-D3(BJ)": 2.9, "rev-vdW-DF2": 2.53, "RPBE": 1.07, "ωB97M-V": 2.9}], "agreement": {"margin": 0.03, "all methods but RPBE": {"on_each_member's_sign": {"agree": 20, "disagree": 0}, "on_each_pair's_order": {"agree": 167, "disagree": 9, "too_close_to_tell": 14}}, "all methods": {"on_each_member's_sign": {"agree": 20, "disagree": 0}, "on_each_pair's_order": {"agree": 152, "disagree": 26, "too_close_to_tell": 12}}, "HSE06-D3(BJ) against r²SCAN+rVV10": {"on_each_member's_sign": {"agree": 20, "disagree": 0}, "on_each_pair's_order": {"agree": 169, "disagree": 5, "too_close_to_tell": 16}, "mean_difference": 0.066, "mean_absolute_difference_as_percent_of_the_mean_size": 2.2, "mean_absolute_difference_in_changes_between_members_as_percent_of_their_mean_size": 10.9}, "rev-vdW-DF2 against r²SCAN+rVV10": {"on_each_member's_sign": {"agree": 20, "disagree": 0}, "on_each_pair's_order": {"agree": 171, "disagree": 0, "too_close_to_tell": 19}, "mean_difference": -0.335, "mean_absolute_difference_as_percent_of_the_mean_size": 10.0, "mean_absolute_difference_in_changes_between_members_as_percent_of_their_mean_size": 6.8}, "ωB97M-V against r²SCAN+rVV10": {"on_each_member's_sign": {"agree": 20, "disagree": 0}, "on_each_pair's_order": {"agree": 173, "disagree": 3, "too_close_to_tell": 14}, "mean_difference": 0.0325, "mean_absolute_difference_as_percent_of_the_mean_size": 1.4, "mean_absolute_difference_in_changes_between_members_as_percent_of_their_mean_size": 10.0}, "RPBE against r²SCAN+rVV10": {"on_each_member's_sign": {"agree": 20, "disagree": 0}, "on_each_pair's_order": {"agree": 157, "disagree": 17, "too_close_to_tell": 16}, "mean_difference": -1.64, "mean_absolute_difference_as_percent_of_the_mean_size": 48.9, "mean_absolute_difference_in_changes_between_members_as_percent_of_their_mean_size": 44.9}}}, {"quantity": "the energy of the whole removal from this site, in eV", "methods_and_checks": ["A model of a step in thermal atomic layer etching. Materials and reagents are varied systematically, so this pair needn't be a known or workable etch. Each value is the energy of its equation's right side less the left, so a large positive one is a very unfavourable step. What isn't in square brackets is a gas. Each gas is the one written molecule, though some would condense or form dimers, as those of Al and Ga do strongly. Plane-wave PAW DFT, with no zero-point terms. Learned potentials proposed the structures, r²SCAN+rVV10 converged them, and any other method is a single point on those. RPBE has no dispersion term, so can put a state that dispersion binds, as it does a large adsorbed molecule, far too high. This sort missed our check against the temperatures at which chlorosilanes and TiCl₄ begin to etch fluoride powders, which tests only an order. Over 17 cases, the energy of an atom's whole removal from one flat face in r²SCAN+rVV10 put 28 of 38 like pairs (74%) in the measured order, where the mark was 75% and chance gives 50%. Those cases rest on seven slabs, and no other ligand or sort of surface was tested. With two or more ligands on the atom, one search alone can miss a far lower form. "], "members": [{"member": "Br", "note": "[surface] + HBr → [vacancy] + MgClBr + HCl.", "r²SCAN+rVV10": 3.29, "HSE06-D3(BJ)": 3.37, "rev-vdW-DF2": 2.99, "RPBE": 1.89, "ωB97M-V": 3.3}, {"member": "CF₃COO", "note": "[surface] + CF₃COOH → [vacancy] + MgCl(CF₃COO) + HCl.", "r²SCAN+rVV10": 3.15, "HSE06-D3(BJ)": 3.29, "rev-vdW-DF2": 2.84, "RPBE": 1.84, "ωB97M-V": 3.18}, {"member": "CH₃", "note": "[surface] + CH₄ → [vacancy] + MgCl(CH₃) + HCl.", "r²SCAN+rVV10": 5.64, "HSE06-D3(BJ)": 5.65, "rev-vdW-DF2": 5.16, "RPBE": 4.08, "ωB97M-V": 5.56}, {"member": "CH₃COO", "note": "[surface] + CH₃COOH → [vacancy] + MgCl(CH₃COO) + HCl.", "r²SCAN+rVV10": 3.11, "HSE06-D3(BJ)": 3.25, "rev-vdW-DF2": 2.8, "RPBE": 1.81, "ωB97M-V": 3.14}, {"member": "C₂H₅", "note": "[surface] + C₂H₆ → [vacancy] + MgCl(C₂H₅) + HCl.", "r²SCAN+rVV10": 5.81, "HSE06-D3(BJ)": 5.81, "rev-vdW-DF2": 5.3, "RPBE": 4.23, "ωB97M-V": 5.73}, {"member": "H", "note": "[surface] + H₂ → [vacancy] + MgHCl + HCl.", "r²SCAN+rVV10": 5.27, "HSE06-D3(BJ)": 5.26, "rev-vdW-DF2": 4.81, "RPBE": 3.7, "ωB97M-V": 5.16}, {"member": "HCOO", "note": "[surface] + HCOOH → [vacancy] + MgCl(HCOO) + HCl.", "r²SCAN+rVV10": 3.15, "HSE06-D3(BJ)": 3.29, "rev-vdW-DF2": 2.84, "RPBE": 1.85, "ωB97M-V": 3.18}, {"member": "I", "note": "[surface] + HI → [vacancy] + MgClI + HCl.", "r²SCAN+rVV10": 3.31, "HSE06-D3(BJ)": 3.37, "rev-vdW-DF2": 3.02, "RPBE": 1.91, "ωB97M-V": 3.33}, {"member": "Me₂amd", "note": "[surface] + H(Me₂amd) → [vacancy] + MgCl(Me₂amd) + HCl.", "r²SCAN+rVV10": 3.48, "HSE06-D3(BJ)": 3.59, "rev-vdW-DF2": 3.16, "RPBE": 2.19, "ωB97M-V": 3.52}, {"member": "NH₂", "note": "[surface] + NH₃ → [vacancy] + MgCl(NH₂) + HCl.", "r²SCAN+rVV10": 4.9, "HSE06-D3(BJ)": 4.99, "rev-vdW-DF2": 4.48, "RPBE": 3.44, "ωB97M-V": 4.86}, {"member": "NMe₂", "note": "[surface] + HNMe₂ → [vacancy] + MgCl(NMe₂) + HCl.", "r²SCAN+rVV10": 5.03, "HSE06-D3(BJ)": 5.1, "rev-vdW-DF2": 4.58, "RPBE": 3.57, "ωB97M-V": 5.01}, {"member": "OCH₃", "note": "[surface] + CH₃OH → [vacancy] + MgCl(OCH₃) + HCl.", "r²SCAN+rVV10": 4.24, "HSE06-D3(BJ)": 4.37, "rev-vdW-DF2": 3.85, "RPBE": 2.85, "ωB97M-V": 4.24}, {"member": "OH", "note": "[surface] + H₂O → [vacancy] + MgCl(OH) + HCl.", "r²SCAN+rVV10": 4.24, "HSE06-D3(BJ)": 4.38, "rev-vdW-DF2": 3.86, "RPBE": 2.84, "ωB97M-V": 4.23}, {"member": "OiPr", "note": "[surface] + iPrOH → [vacancy] + MgCl(OiPr) + HCl.", "r²SCAN+rVV10": 4.23, "HSE06-D3(BJ)": 4.35, "rev-vdW-DF2": 3.84, "RPBE": 2.85, "ωB97M-V": 4.23}, {"member": "SCH₃", "note": "[surface] + CH₃SH → [vacancy] + MgCl(SCH₃) + HCl.", "r²SCAN+rVV10": 4.29, "HSE06-D3(BJ)": 4.33, "rev-vdW-DF2": 3.91, "RPBE": 2.82, "ωB97M-V": 4.29}, {"member": "acac", "note": "[surface] + Hacac → [vacancy] + MgCl(acac) + HCl.", "r²SCAN+rVV10": 2.7, "HSE06-D3(BJ)": 2.82, "rev-vdW-DF2": 2.44, "RPBE": 1.46, "ωB97M-V": 2.68}, {"member": "acnac", "note": "[surface] + Hacnac → [vacancy] + MgCl(acnac) + HCl.", "r²SCAN+rVV10": 2.92, "HSE06-D3(BJ)": 3.04, "rev-vdW-DF2": 2.65, "RPBE": 1.68, "ωB97M-V": 2.93}, {"member": "dmae", "note": "[surface] + Hdmae → [vacancy] + MgCl(dmae) + HCl.", "r²SCAN+rVV10": 3.35, "HSE06-D3(BJ)": 3.49, "rev-vdW-DF2": 3.05, "RPBE": 2.15, "ωB97M-V": 3.38}, {"member": "hfac", "note": "[surface] + Hhfac → [vacancy] + MgCl(hfac) + HCl.", "r²SCAN+rVV10": 2.68, "HSE06-D3(BJ)": 2.82, "rev-vdW-DF2": 2.42, "RPBE": 1.44, "ωB97M-V": 2.69}, {"member": "tfac", "note": "[surface] + Htfac → [vacancy] + MgCl(tfac) + HCl.", "r²SCAN+rVV10": 2.72, "HSE06-D3(BJ)": 2.85, "rev-vdW-DF2": 2.47, "RPBE": 1.49, "ωB97M-V": 2.7}], "agreement": {"margin": 0.03, "all methods but RPBE": {"on_each_member's_sign": {"agree": 20, "disagree": 0}, "on_each_pair's_order": {"agree": 178, "disagree": 2, "too_close_to_tell": 10}}, "all methods": {"on_each_member's_sign": {"agree": 20, "disagree": 0}, "on_each_pair's_order": {"agree": 177, "disagree": 2, "too_close_to_tell": 11}}, "HSE06-D3(BJ) against r²SCAN+rVV10": {"on_each_member's_sign": {"agree": 20, "disagree": 0}, "on_each_pair's_order": {"agree": 179, "disagree": 2, "too_close_to_tell": 9}, "mean_difference": 0.0955, "mean_absolute_difference_as_percent_of_the_mean_size": 2.5, "mean_absolute_difference_in_changes_between_members_as_percent_of_their_mean_size": 4.8}, "rev-vdW-DF2 against r²SCAN+rVV10": {"on_each_member's_sign": {"agree": 20, "disagree": 0}, "on_each_pair's_order": {"agree": 182, "disagree": 0, "too_close_to_tell": 8}, "mean_difference": -0.352, "mean_absolute_difference_as_percent_of_the_mean_size": 9.1, "mean_absolute_difference_in_changes_between_members_as_percent_of_their_mean_size": 7.9}, "ωB97M-V against r²SCAN+rVV10": {"on_each_member's_sign": {"agree": 20, "disagree": 0}, "on_each_pair's_order": {"agree": 182, "disagree": 0, "too_close_to_tell": 8}, "mean_difference": -0.0085, "mean_absolute_difference_as_percent_of_the_mean_size": 0.8, "mean_absolute_difference_in_changes_between_members_as_percent_of_their_mean_size": 3.9}, "RPBE against r²SCAN+rVV10": {"on_each_member's_sign": {"agree": 20, "disagree": 0}, "on_each_pair's_order": {"agree": 179, "disagree": 0, "too_close_to_tell": 11}, "mean_difference": -1.37, "mean_absolute_difference_as_percent_of_the_mean_size": 35.4, "mean_absolute_difference_in_changes_between_members_as_percent_of_their_mean_size": 11.9}}}, {"quantity": "the energy of the whole removal from the bulk crystal, in eV", "methods_and_checks": ["A model of a step in thermal atomic layer etching. Materials and reagents are varied systematically, so this pair needn't be a known or workable etch. Each value is the energy of its equation's right side less the left, so a large positive one is a very unfavourable step. What isn't in square brackets is a gas. Each gas is the one written molecule, though some would condense or form dimers, as those of Al and Ga do strongly. Plane-wave PAW DFT, with no zero-point terms. Learned potentials proposed the structures, r²SCAN+rVV10 converged them, and any other method is a single point on those. RPBE has no dispersion term, so can put a state that dispersion binds, as it does a large adsorbed molecule, far too high. This sort missed our check against the temperatures at which chlorosilanes and TiCl₄ begin to etch fluoride powders, which tests only an order. Over 17 cases, the energy of an atom's whole removal from one flat face in r²SCAN+rVV10 put 28 of 38 like pairs (74%) in the measured order, where the mark was 75% and chance gives 50%. Those cases rest on seven slabs, and no other ligand or sort of surface was tested. With two or more ligands on the atom, one search alone can miss a far lower form. "], "members": [{"member": "Br", "note": "[Mg's share of the crystal] + HBr → MgClBr + HCl.", "r²SCAN+rVV10": 2.62, "HSE06-D3(BJ)": 2.68, "rev-vdW-DF2": 2.34, "RPBE": 1.44, "ωB97M-V": 2.61}, {"member": "CF₃COO", "note": "[Mg's share of the crystal] + CF₃COOH → MgCl(CF₃COO) + HCl.", "r²SCAN+rVV10": 2.47, "HSE06-D3(BJ)": 2.6, "rev-vdW-DF2": 2.19, "RPBE": 1.38, "ωB97M-V": 2.49}, {"member": "CH₃", "note": "[Mg's share of the crystal] + CH₄ → MgCl(CH₃) + HCl.", "r²SCAN+rVV10": 4.96, "HSE06-D3(BJ)": 4.96, "rev-vdW-DF2": 4.51, "RPBE": 3.62, "ωB97M-V": 4.87}, {"member": "CH₃COO", "note": "[Mg's share of the crystal] + CH₃COOH → MgCl(CH₃COO) + HCl.", "r²SCAN+rVV10": 2.43, "HSE06-D3(BJ)": 2.55, "rev-vdW-DF2": 2.15, "RPBE": 1.36, "ωB97M-V": 2.45}, {"member": "C₂H₅", "note": "[Mg's share of the crystal] + C₂H₆ → MgCl(C₂H₅) + HCl.", "r²SCAN+rVV10": 5.13, "HSE06-D3(BJ)": 5.11, "rev-vdW-DF2": 4.65, "RPBE": 3.78, "ωB97M-V": 5.04}, {"member": "H", "note": "[Mg's share of the crystal] + H₂ → MgHCl + HCl.", "r²SCAN+rVV10": 4.59, "HSE06-D3(BJ)": 4.56, "rev-vdW-DF2": 4.16, "RPBE": 3.25, "ωB97M-V": 4.47}, {"member": "HCOO", "note": "[Mg's share of the crystal] + HCOOH → MgCl(HCOO) + HCl.", "r²SCAN+rVV10": 2.47, "HSE06-D3(BJ)": 2.6, "rev-vdW-DF2": 2.19, "RPBE": 1.39, "ωB97M-V": 2.49}, {"member": "I", "note": "[Mg's share of the crystal] + HI → MgClI + HCl.", "r²SCAN+rVV10": 2.64, "HSE06-D3(BJ)": 2.67, "rev-vdW-DF2": 2.37, "RPBE": 1.46, "ωB97M-V": 2.64}, {"member": "Me₂amd", "note": "[Mg's share of the crystal] + H(Me₂amd) → MgCl(Me₂amd) + HCl.", "r²SCAN+rVV10": 2.8, "HSE06-D3(BJ)": 2.89, "rev-vdW-DF2": 2.51, "RPBE": 1.73, "ωB97M-V": 2.83}, {"member": "NH₂", "note": "[Mg's share of the crystal] + NH₃ → MgCl(NH₂) + HCl.", "r²SCAN+rVV10": 4.22, "HSE06-D3(BJ)": 4.29, "rev-vdW-DF2": 3.83, "RPBE": 2.98, "ωB97M-V": 4.17}, {"member": "NMe₂", "note": "[Mg's share of the crystal] + HNMe₂ → MgCl(NMe₂) + HCl.", "r²SCAN+rVV10": 4.35, "HSE06-D3(BJ)": 4.41, "rev-vdW-DF2": 3.93, "RPBE": 3.11, "ωB97M-V": 4.32}, {"member": "OCH₃", "note": "[Mg's share of the crystal] + CH₃OH → MgCl(OCH₃) + HCl.", "r²SCAN+rVV10": 3.56, "HSE06-D3(BJ)": 3.67, "rev-vdW-DF2": 3.2, "RPBE": 2.39, "ωB97M-V": 3.55}, {"member": "OH", "note": "[Mg's share of the crystal] + H₂O → MgCl(OH) + HCl.", "r²SCAN+rVV10": 3.57, "HSE06-D3(BJ)": 3.69, "rev-vdW-DF2": 3.21, "RPBE": 2.38, "ωB97M-V": 3.54}, {"member": "OiPr", "note": "[Mg's share of the crystal] + iPrOH → MgCl(OiPr) + HCl.", "r²SCAN+rVV10": 3.55, "HSE06-D3(BJ)": 3.65, "rev-vdW-DF2": 3.19, "RPBE": 2.39, "ωB97M-V": 3.54}, {"member": "SCH₃", "note": "[Mg's share of the crystal] + CH₃SH → MgCl(SCH₃) + HCl.", "r²SCAN+rVV10": 3.62, "HSE06-D3(BJ)": 3.64, "rev-vdW-DF2": 3.25, "RPBE": 2.36, "ωB97M-V": 3.6}, {"member": "acac", "note": "[Mg's share of the crystal] + Hacac → MgCl(acac) + HCl.", "r²SCAN+rVV10": 2.02, "HSE06-D3(BJ)": 2.13, "rev-vdW-DF2": 1.79, "RPBE": 1.0, "ωB97M-V": 1.99}, {"member": "acnac", "note": "[Mg's share of the crystal] + Hacnac → MgCl(acnac) + HCl.", "r²SCAN+rVV10": 2.24, "HSE06-D3(BJ)": 2.34, "rev-vdW-DF2": 2.0, "RPBE": 1.22, "ωB97M-V": 2.24}, {"member": "dmae", "note": "[Mg's share of the crystal] + Hdmae → MgCl(dmae) + HCl.", "r²SCAN+rVV10": 2.68, "HSE06-D3(BJ)": 2.79, "rev-vdW-DF2": 2.4, "RPBE": 1.7, "ωB97M-V": 2.69}, {"member": "hfac", "note": "[Mg's share of the crystal] + Hhfac → MgCl(hfac) + HCl.", "r²SCAN+rVV10": 2.0, "HSE06-D3(BJ)": 2.12, "rev-vdW-DF2": 1.77, "RPBE": 0.98, "ωB97M-V": 2.0}, {"member": "tfac", "note": "[Mg's share of the crystal] + Htfac → MgCl(tfac) + HCl.", "r²SCAN+rVV10": 2.05, "HSE06-D3(BJ)": 2.15, "rev-vdW-DF2": 1.82, "RPBE": 1.03, "ωB97M-V": 2.01}], "agreement": {"margin": 0.03, "all methods but RPBE": {"on_each_member's_sign": {"agree": 20, "disagree": 0}, "on_each_pair's_order": {"agree": 178, "disagree": 1, "too_close_to_tell": 11}}, "all methods": {"on_each_member's_sign": {"agree": 20, "disagree": 0}, "on_each_pair's_order": {"agree": 175, "disagree": 1, "too_close_to_tell": 14}}, "HSE06-D3(BJ) against r²SCAN+rVV10": {"on_each_member's_sign": {"agree": 20, "disagree": 0}, "on_each_pair's_order": {"agree": 179, "disagree": 1, "too_close_to_tell": 10}, "mean_difference": 0.0765, "mean_absolute_difference_as_percent_of_the_mean_size": 2.5, "mean_absolute_difference_in_changes_between_members_as_percent_of_their_mean_size": 4.9}, "rev-vdW-DF2 against r²SCAN+rVV10": {"on_each_member's_sign": {"agree": 20, "disagree": 0}, "on_each_pair's_order": {"agree": 182, "disagree": 0, "too_close_to_tell": 8}, "mean_difference": -0.326, "mean_absolute_difference_as_percent_of_the_mean_size": 10.2, "mean_absolute_difference_in_changes_between_members_as_percent_of_their_mean_size": 7.8}, "ωB97M-V against r²SCAN+rVV10": {"on_each_member's_sign": {"agree": 20, "disagree": 0}, "on_each_pair's_order": {"agree": 182, "disagree": 0, "too_close_to_tell": 8}, "mean_difference": -0.0215, "mean_absolute_difference_as_percent_of_the_mean_size": 1.0, "mean_absolute_difference_in_changes_between_members_as_percent_of_their_mean_size": 3.9}, "RPBE against r²SCAN+rVV10": {"on_each_member's_sign": {"agree": 20, "disagree": 0}, "on_each_pair's_order": {"agree": 177, "disagree": 0, "too_close_to_tell": 13}, "mean_difference": -1.15, "mean_absolute_difference_as_percent_of_the_mean_size": 36.0, "mean_absolute_difference_in_changes_between_members_as_percent_of_their_mean_size": 11.8}}}]}